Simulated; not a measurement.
{"kind": "the pinning of a ferroelectric domain wall by a point defect", "material": "HfO₂", "phase": "the polar orthorhombic phase (Pca2₁), with its long axis a, its polar and spacer layers of oxygen stacked along b, and its polar axis c. Its non-polar parent is taken as the cubic fluorite", "condition": "on its own relaxed lattice", "wall": "180° wall on (010), with the tetragonal pattern kept and the polar layers in register", "domains": "B is A under the operation (−a,b,−c) about a cation's site of the cubic fluorite. The tetragonal pattern is the oxygen columns' alternating shift along a.", "route": "As the wall moves, each oxygen stays within its own tetrahedron of cations.", "defect": "Al in place of Hf paired with a vacancy of O, with a charge of +1", "site": "at (0, 0, 0) and (0.25, −0.25, −0.25) of the non-polar parent's cell. The oxygen's site has 3 cation neighbours in A and 3 in B", "method": "Plane-wave PAW DFT at 0 K, with no applied field and no zero-point energy, in our DFT code, whose builds are named with the runs below. The main method is r²SCAN+rVV10, on whose forces the structures were relaxed. The periodic cell has 216 sites and two walls, and is 45 Å long. Its vectors are held at the clean cell's, midway through a step. The defect repeats every 7.3 Å along the wall, one to 53 Å², and every energy is for that area. A uniform background balances its charge, with no correction. Its images make a charged sheet, whose field can attract a wall that is more polarisable than a domain. One wall was put at 4 places, 5.0 Å apart. At each, the defect began on its own site, wherever the switching had carried that, and its diffusion wasn't searched. Deep in a domain the defect lies 13.2 Å or more from either wall. Each time DFT relaxed it, the learned potential PET-MAD then relaxed 11 shaken copies, and DFT tried the lowest other forms that it found, and those from the wall's other places, if any. PET-MAD also relaxed up to 24 starts each time with one nearby oxygen moved by about 1 Å. DFT tried up to three low forms from those, and any like forms from the other places, short of a hop, which lowered none of the structures. Switching carries one part of the defect along, and a wall that leaves it behind wasn't calculated. A wall's stated distance leaves out any slide or lean of under a fifth of a step. At its lowest place, the host's moves and any empty site count from a clean cell whose wall lies only about there, which can shift them by 0.1 Å or more. A climbing elastic band joins each place to the next. It began on the clean wall's path, and on another too where PET-MAD found a lower one from other orders of the moving rows. The values in r²SCAN, PBEsol, LDA and HSE06 are single points on the main method's structures, stretched to each one's own lattice, which tend to agree better than separate relaxations would. At this wall the LDA can favour the form halfway through a step, where it usually has no point. So its barriers, which count from a band's ends, can lie far under its highest climbs, as they did by 21 to 69% in three alloys that are rich in Zr. Our DFT code's energies are on a shifted 2×2×1 k-mesh, at a cutoff of 540 eV (510 in HSE06). Its search for lower electronic states was on for each of those points, which were closed shells, without spin.", "numerical_checks": "For 55 cases in AlN, GaN and ZnO, a cell of 1.5 or 2 times the area, with longer columns, changed 54 bindings by 0.012 eV on average (7% of their mean size, and 0.15 eV at most, though some under 0.04 eV rose by half or more), and one by 0.22 eV, or 46% (GaN's N vacancy with a charge of +3, which took another form in the wider cell). But the barrier through the defect, less the clean wall's, fell in 46 of the 47 that have one, on average by about 100% of its mean size, and in nine enough to change its sign. For three defects in PbTiO₃, at 2.25 times the area, those two changes were 27% and 87%. For six at HfO₂'s Pbca wall, at twice the area, they were 7% and 104%, and for a charged vacancy the second changed sign. At another of HfO₂'s (010) walls three bindings fell by 8 to 38%, most for a charged vacancy that had held the wall partway through a step. So barriers, and such bindings, hold only for the cell that is named. Other walls of fluorites, and the niobates, hadn't been compared so. In 16 cases VASP's bindings on the same structures differed by 4% on average. Three times as many shaken copies changed none of 15 defects in AlN, HfO₂ and PbTiO₃ by over 1 meV, but shakes can miss a lower form altogether. Only fluorites can have had such starts, and the method says if they did. ", "series": ["The 180° wall on (010), with the tetragonal pattern kept and the polar layers in register, moving so that each oxygen stays within its own tetrahedron of cations, in HfO₂, on its own relaxed lattice, with a defect at (0, 0, 0) and (0.25, −0.25, −0.25) of the non-polar parent's cell, in a supercell of 216 sites, changing the defect", "The 180° wall on (010), with the tetragonal pattern kept and the polar layers in register, moving so that each oxygen stays within its own tetrahedron of cations, with Al in place of a cation paired with a vacancy of O, with a charge of +1, at (0, 0, 0) and (0.25, −0.25, −0.25) of the non-polar parent's cell, in a supercell of 216 sites, changing the crystal"], "lab_check": "No measured wall energy, barrier or binding energy was found for HfO₂ or ZrO₂, so these values are unchecked. Of the first twelve 180° walls calculated in Hf₀.₅Zr₀.₅O₂, the main method's lowest is the one that is locally Pbca, which is the one that has been imaged (PMC8814215). That is a weak test, since earlier calculations agree. A preprint's line scans find more La at two of HfO₂'s walls than in the domains (arXiv:2603.15041), and our mark, set beforehand, was that La paired with a vacancy binds by over 0.05 eV at more than half of the walls. It does so at four of the six that were calculated, one of them by only 0.07 eV, and the other two give no binding, since the vacancy hops. That too is weak, as it tests only a sign, and our rule for telling a hop was settled after those runs.", "frame": "The wall lies in the xy plane, with the domain A above it and B below, and a step moves it upwards, so that B grows. From the non-polar parent, A's cations are shifted against its anions towards +x, and B's towards −x, and at a 90° wall both towards +z as well. A row is a line of atoms along x.", "meanings": "The binding energy is how far the lowest of the wall's places lies below the defect deep in the domain that it prefers. It's about zero or negative for a defect that repels the wall. It's counted from the named site, and another may be far lower even in a domain. The highest climb is the largest rise from any place to a later one as the wall passes, where steps beyond those calculated are taken to have the clean barrier.", "binding_energy_eV": {"r²SCAN+rVV10": 0.34, "r²SCAN": 0.26, "PBEsol": 0.291, "LDA": 0.329, "HSE06": 0.234}, "energy_deep_in_B_less_that_deep_in_A_eV": {"r²SCAN+rVV10": -0.057, "r²SCAN": -0.141, "PBEsol": -0.037, "LDA": 0.033, "HSE06": -0.182}, "clean_wall's_barrier_eV": {"r²SCAN+rVV10": 0.264, "r²SCAN": 0.282, "PBEsol": 0.234, "LDA": 0.191, "HSE06": 0.254}, "barrier_of_the_step_through_the_defect_upwards_and_downwards_eV": {"r²SCAN+rVV10": [0.128, 0.048], "r²SCAN": [0.089, 0.078], "PBEsol": [0.116, 0.064], "LDA": [0.134, 0.028], "HSE06": [0.074, 0.073]}, "highest_climb_to_pass_the_defect_upwards_and_downwards_eV": {"r²SCAN+rVV10": [0.604, 0.661], "r²SCAN": [0.543, 0.683], "PBEsol": [0.525, 0.561], "LDA": [0.553, 0.52], "HSE06": [0.487, 0.67]}, "agreement": "The methods agree on the sign of the defect's binding energy to the wall, and span 31% of the largest value. The methods agree on the sign of the barrier of the step through the defect, as the mean of its two directions, less the clean wall's, and span 44% of the largest value. The methods agree on the sign of the highest climb to pass the defect, in the harder direction, less the clean wall's barrier, and span 21% of the largest value.", "as_the_wall_passes": {"states": ["defect deep in A", "wall 8.2 Å below the pair's middle", "top of band 1", "wall 2.1 Å below the pair's middle", "top of band 2", "wall 1.9 Å above the pair's middle", "top of band 3", "wall 6.9 Å above the pair's middle", "defect deep in B"], "energies_eV": {"r²SCAN+rVV10": [0.0, -0.014, 0.152, -0.397, -0.269, -0.318, 0.027, -0.09, -0.057], "r²SCAN": [0.0, -0.012, 0.162, -0.401, -0.312, -0.39, -0.066, -0.183, -0.141], "PBEsol": [0.0, -0.01, 0.154, -0.327, -0.212, -0.276, 0.07, -0.052, -0.037], "LDA": [0.0, -0.01, 0.135, -0.329, -0.195, -0.223, 0.143, 0.03, 0.033], "HSE06": [0.0, -0.014, 0.137, -0.416, -0.342, -0.415, -0.121, -0.225, -0.182]}}, "in_r²SCAN+rVV10": {"clean_wall_energy_mJ_per_m2": 420, "single_domain": {"lattice_Å": {"a": 5.231, "b": 5.018, "c": 5.043}, "change_of_polarisation_as_the_wall_passes_by_Berry_phases_µC_per_cm2": 108.0}, "deep_in_A": {"Al in place of Hf": {"distances_to_the_nearest_counter_ions_Å": [1.91, 1.92, 1.97, 2.03, 2.05, 2.07, 3.31, 3.35], "Bader_charge": 2.59}, "a vacancy of O": {"distances_of_the_nearest_counter_ions_from_the_empty_site_Å": [2.27, 2.34, 2.38, 3.14]}, "from_the_first_part_to_the_second_Å": [-2.02, 0.55, -1.13], "furthest_move_of_a_host_atom": "O, by 0.37 Å"}, "deep_in_B": {"Al in place of Hf": {"distances_to_the_nearest_counter_ions_Å": [1.82, 1.86, 1.92, 1.93, 1.95, 2.63, 3.43, 3.46], "Bader_charge": 2.58}, "a vacancy of O": {"distances_of_the_nearest_counter_ions_from_the_empty_site_Å": [2.25, 2.39, 2.51, 3.2]}, "from_the_first_part_to_the_second_Å": [-1.01, 1.21, -1.95], "furthest_move_of_a_host_atom": "O, by 0.37 Å"}, "at_the_lowest_of_the_wall's_places": {"Al in place of Hf": {"distances_to_the_nearest_counter_ions_Å": [1.83, 1.85, 1.85, 1.98, 2.0, 2.72, 2.96, 3.24], "Bader_charge": 2.58}, "a vacancy of O": {"distances_of_the_nearest_counter_ions_from_the_empty_site_Å": [2.2, 2.38, 2.44, 2.74]}, "from_the_first_part_to_the_second_Å": [-1.56, 0.92, -1.54], "furthest_move_of_a_host_atom": "O, by 0.57 Å"}}, "from_the_last_filled_level_to_the_first_empty_one_on_the_k-mesh_deep_in_A_deep_in_B_and_at_the_lowest_place_eV": {"about": "The charged sheet bends the bands across this cell, which can narrow these by 1 eV or more, and in a squat cell its images can widen them. So they're neither the crystal's gap nor a lone defect's level.", "r²SCAN+rVV10": [3.62, 3.47, 4.06], "HSE06": [4.69, 4.55, 5.13], "with_the_walls_and_no_defect": {"r²SCAN+rVV10": 4.94, "HSE06": 6.09}}, "structure_in_r²SCAN+rVV10": {"about": "The atoms within 3.9 Å of the first-named part of the defect at the lowest of the wall's places, in Å from it.", "atoms": ["Al 0.000 0.000 0.000", "O 0.649 -0.682 -1.575", "O -1.311 -1.064 0.750", "O 1.115 1.147 0.939", "O 1.126 -1.409 0.819", "O -1.275 1.461 0.481", "O 1.057 1.827 -1.710", "O -1.874 -1.447 -1.782", "Hf 2.386 -0.086 2.096", "Hf -0.150 -2.438 2.114", "O 0.625 -0.708 3.095", "Hf -2.690 -0.174 2.052", "Hf -0.163 2.746 1.999", "Hf 2.346 -2.532 -0.302", "Hf 2.407 2.542 -0.343", "Hf 2.194 0.129 -2.868", "Hf -0.347 -2.381 -2.804", "Hf -2.637 -2.690 -0.343", "Hf -2.697 2.699 -0.302", "O 3.666 -1.046 0.742"]}, "run_times": ["r²SCAN+rVV10 relaxation of the unit cell in our DFT code, with starts or steps proposed by the learned potential PET-MAD, and its Berry phases (12 atoms): 73 s on 8 vCPUs (AMD EPYC).", "r²SCAN+rVV10 relaxations and elastic bands of a clean wall in our DFT code, with starts or steps proposed by the learned potential PET-MAD (108 atoms): 2,751 s on 8 vCPUs (AMD EPYC).", "r²SCAN+rVV10 single points in our DFT code, with a search for lower electronic states (108 atoms): 905 s on 8 vCPUs (AMD EPYC).", "r²SCAN+rVV10 relaxations and elastic bands of the clean wall in the defect's cell, in our DFT code, with starts or steps proposed by the learned potential PET-MAD (216 atoms): 2,625 s on 32 vCPUs (AMD EPYC).", "r²SCAN+rVV10 relaxations of the defect with the wall at one place, in our DFT code, with starts or steps proposed by the learned potential PET-MAD, 6 runs (215 atoms): 393 to 753 s each on 16 vCPUs (AMD EPYC).", "r²SCAN+rVV10 relaxations in our DFT code, where the defect's forms at the wall's places differed, from each other's (215 atoms): 2,039 s on 16 vCPUs (AMD EPYC).", "a search by the learned potential PET-MAD for forms of the defect with one anion moved far, and r²SCAN+rVV10 relaxations in our DFT code of any low ones, 6 runs (215 atoms): 261 to 768 s each on 16 vCPUs (AMD EPYC, Intel Xeon).", "r²SCAN+rVV10 elastic bands of one step of the wall, in our DFT code, with starts or steps proposed by the learned potential PET-MAD, 3 runs (215 atoms): 2,212 to 3,257 s each on 16 vCPUs (AMD EPYC).", "r²SCAN+rVV10 single points in our DFT code, with a search for lower electronic states, 2 runs (215 to 216 atoms): 1,195 to 3,116 s each on 16 vCPUs (AMD EPYC).", "r²SCAN relaxation of the unit cell in our DFT code, with starts or steps proposed by the learned potential PET-MAD, and its Berry phases (12 atoms): 61 s on 8 vCPUs (AMD EPYC).", "r²SCAN single points in our DFT code, with a search for lower electronic states, 2 runs (215 to 216 atoms): 1,281 to 3,097 s each on 16 vCPUs (AMD EPYC).", "PBEsol relaxation of the unit cell in our DFT code, with starts or steps proposed by the learned potential PET-MAD, and its Berry phases (12 atoms): 63 s on 8 vCPUs (AMD EPYC).", "PBEsol single points in our DFT code, with a search for lower electronic states, 2 runs (215 to 216 atoms): 302 to 755 s each on 16 vCPUs (AMD EPYC).", "LDA relaxation of the unit cell in our DFT code, with starts or steps proposed by the learned potential PET-MAD, and its Berry phases (12 atoms): 55 s on 8 vCPUs (AMD EPYC).", "LDA single points in our DFT code, with a search for lower electronic states, 2 runs (215 to 216 atoms): 310 to 852 s each on 16 vCPUs (AMD EPYC).", "HSE06 relaxation of the unit cell in our DFT code, with starts or steps proposed by the learned potential PET-MAD (12 atoms): 63 s on 8 vCPUs (AMD EPYC).", "HSE06 single points in our DFT code, with a search for lower electronic states, 2 runs (215 to 216 atoms): 168 to 279 s each on one H200."]}